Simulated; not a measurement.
{"formula": "NpMn2", "space_group": "Fd-3m", "property": "electric field gradients and quadrupole couplings", "method": {"name": "r²SCAN", "program": "dft", "known_error": "In our tests on 74 crystals, none a known magnet or with a U, 83 quadrupole couplings lay typically 10% from the measured ones, but small ones can be far off, and in four salts with nearly degenerate d orbitals Fe's Mössbauer splittings were mostly 1.6 to 3 times too large."}, "notes": ["The gradients are for atoms at rest. Vzz is the tensor's principal value of largest size. A coupling is the size of eQVzz/h, for the isotope's tabulated quadrupole moment Q (Stone, IAEA, INDC(NDS)-0833, 2021).", "Spin–orbit coupling is left out, which can move the gradients at and beside Np. In our tests it moved some heavy elements' by next to nothing, and Bi's in Bi₂Se₃ by over half.", "The gradients are those of the magnetic state, whose order, uneven filling of the orbitals or slight distortion can give a site a gradient or an asymmetry that the structure's symmetry forbids. Where it makes a site's atoms differ, the largest is given. An NQR line leaves out the hyperfine field of that order, which would split it.", "The remaining notes are on the crystal's structure and ground state.", "A partly filled 5f shell has several states in r²SCAN, and a calculation can end in one that is up to 0.1 eV per atom above the lowest, with another gap and another ranking of the magnetic orders. In our tests, r²SCAN's volumes for metals with moments on uranium, plutonium or americium ran from 6% too small to 15% too large.", "The ground state's moments on neptunium are the spins alone, without the orbital moments that spin–orbit coupling brings. The real moments on neptunium, and their order, may be quite different, and in many such metals they vanish.", "DFT can miss strong correlation in the 5f bands of neptunium, so the real states at the Fermi level may be quite different.", "r²SCAN can give a metal moments that are too large, or that the real one lacks, and can choose the wrong order.", "r²SCAN's large moments on Mn made several metals' volumes over 5% too large in our tests."], "caution": "The crystal's structure or ground state is in some doubt; see the notes after the results.", "structure": {"origin_choice": 2, "cell": {"a": 7.452}, "sites": [["Np", "8a", 0.125, 0.125, 0.125], ["Mn", "16d", 0.5, 0.5, 0.5]], "relaxed_in": "r²SCAN", "starting_structure": "a calculated one from the Materials Project"}, "values": {"sites": {"Np": {"Vzz_1e21_V_per_m2": 0.0}, "Mn": {"Vzz_1e21_V_per_m2": -4.07, "asymmetry": 0.0, "Vzz_axis": "along ⟨111⟩", "isotope": "55Mn", "quadrupole_coupling_size_MHz": 32.5, "highest_NQR_line_MHz": 9.74}}}, "ground_state": {"method": "r²SCAN", "program": "dft", "energy_above_hull_meV_per_atom": 41, "magnetic_order": "ferrimagnetic", "kind_of_order_is_decided_in_this_method": false}, "notes_on_the_results": {"notes": ["Among the atoms of Mn, Vzz lies along 4 different directions.", "By Löwdin's projections, Mn's d orbitals hold 5.68 electrons, and dxy + dx²−y² − (dxz + dyz)/2 − dz² is −0.04, with z along the axis of Vzz. These counts move charge from anions to cations, so they compare only between sites with like neighbours, and to about 0.03 electron. A positive imbalance makes Vzz more positive, but uneven p orbitals, which aren't counted, often outweigh it.", "The remaining notes are on the crystal's structure and ground state.", "The magnetic order is undecided, since the lowest states are too close to rank with confidence."]}, "run_times": {"this_property": ["r²SCAN single point with electric field gradients (6 atoms, 16×16×16 k-mesh, spin-polarised): 27 s on 16 vCPUs (AMD EPYC).", "r²SCAN single point with electric field gradients (6 atoms, 12×12×12 k-mesh, spin-polarised): 34 s on 4 vCPUs (AMD EPYC).", "r²SCAN single point (6 atoms, 1,024 k-points, spin-polarised): 31 s on 4 vCPUs (AMD EPYC).", "Together these used 12 vCPU-minutes."]}}